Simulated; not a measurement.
{"formula": "SrCuGaF6", "space_group": "C2", "property": "dielectric response", "method": {"name": "r²SCAN perturbation theory, at 0 K", "program": "dft"}, "notes": ["In our tests on crystals that have gaps under 1.5 eV and no Pb or Bi, the electronic permittivity was up to 40% off.", "Our six compounds of Cu had electronic permittivities 15 to 38% too high.", "The indices and the reflectance, at normal incidence, hold well below the gap and above the vibrations, and the polarisability is by Clausius and Mossotti's relation. A single permittivity is a mean over directions, and the single index and the reflectance follow from the mean electronic permittivity. The principal indices are listed lowest first, and the birefringence is their spread.", "Tensors have x along a and y in the plane of a and b, and a Born tensor is that of the atom at its site's listed position, with a row for each direction of the field. An element's sites are numbered in the structure's order.", "The listed frequencies are harmonic, at Γ and transverse, with each degenerate set given once. Stability away from Γ wasn't calculated.", "The remaining notes are on the crystal's structure and ground state.", "r²SCAN puts Cu's and Ag's filled d levels too high, so such a compound's gap is typically 1 to 2 eV too narrow, and can close."], "caution": "Some of these results are doubtful; see the notes after them.", "structure": {"cell": {"a": 5.4, "b": 9.529, "c": 5.029, "beta": 92.37}, "sites": [["Sr", "2a", 0, 0, 0], ["Cu", "2b", 0, 0.3343, 0.5], ["Ga", "2b", 0, 0.673, 0.5], ["F", "4c", 0.1687, 0.5364, 0.3066], ["F", "4c", 0.1676, 0.8202, 0.3128], ["F", "4c", 0.24, 0.1802, 0.2406]], "relaxed_in": "r²SCAN", "starting_structure": "a calculated one from the Alexandria database"}, "values": {"static_permittivity": null, "electronic_permittivity": 2.33, "ionic_permittivity": null, "refractive_index": 1.53, "principal_refractive_indices": [1.497, 1.529, 1.554], "birefringence": 0.057, "reflectance_below_the_gap": 0.043, "electronic_polarisability_Å3_per_formula_unit": 9.49, "static_permittivity_tensor": null, "electronic_permittivity_tensor": [[2.31, 0, -0.04], [0, 2.42, 0], [-0.04, 0, 2.27]], "born_charges_e": [{"site": "Sr", "mean": 2.53, "tensor": [[2.43, 0, -0.03], [0, 2.46, 0], [0.01, 0, 2.7]]}, {"site": "Cu", "mean": 1.15, "tensor": [[1.4, 0, 0.02], [0, 1.24, 0], [-0.03, 0, 0.8]]}, {"site": "Ga", "mean": 2.96, "tensor": [[3.12, 0, 0.03], [0, 3.14, 0], [-0.03, 0, 2.63]]}, {"site": "F1", "mean": -1.14, "tensor": [[-1.14, 0.13, 0.34], [0.08, -1.26, -0.11], [0.4, -0.08, -1.01]]}, {"site": "F2", "mean": -1.07, "tensor": [[-1.13, -0.15, -0.08], [-0.18, -1.14, 0.31], [-0.13, 0.32, -0.94]]}, {"site": "F3", "mean": -1.12, "tensor": [[-1.21, -0.01, -0.27], [0.05, -1.03, -0.23], [-0.24, -0.28, -1.11]]}], "infrared_active_frequencies_cm-1": [18, 67, 80, 107, 114, 143, 152, 177, 189, 203, 230, 240, 245, 258, 264, 273, 357, 361, 370, 388, 461, 465, 501, 537], "permittivity_that_each_adds": null, "other_optical_frequencies_cm-1": [], "highest_polar_longitudinal_frequency_cm-1": 558}, "ground_state": {"method": "r²SCAN", "program": "dft", "energy_above_hull_meV_per_atom": 119, "magnetic_order": "none"}, "notes_on_the_results": {"notes": ["The least direct gap is only 1.36 eV in r²SCAN, whose gaps are usually too narrow, so the electronic permittivity and the figures that grow with it may be too large. In our tests r²SCAN's ε∞ was 7% above measurement in GaAs, but 29% in Cu₂O, whose band edge has d states.", "The static permittivity is too unsure to count as a result. A polar vibration, at 18 cm⁻¹, is too near zero to tell whether the crystal would distort, since for such a vibration a real frequency under 24 cm⁻¹ can't be told from an imaginary one. As calculated, the static permittivity would be 8.69 along b, and from 6.99 to 37.9 in the plane of a and c, with a mean of 17.9. The polar vibrations' mean frequency, weighted by what each adds and taken over inverse squares, is only roughly 21 cm⁻¹.", "The lowest optical vibration's kinetic energy is 51% F and 32% Cu, and the highest one's 99% F."], "on_the_method": {"known_error": "In our tests against measurements, in r²SCAN, electronic permittivities under 5, in transition metals' compounds, were typically 10% off (4 crystals)."}}, "run_times": {"this_property": ["r²SCAN DFPT Γ-point phonons, permittivity and Born charges with their ground state (9 atoms, 180 k-points, further k-points of its own for the field's response): 28 s on 16 vCPUs (AMD EPYC)."]}}